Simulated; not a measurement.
{"formula": "La2RhPd3Sn4", "space_group": "P-4m2", "property": "Bader charges", "method": {"name": "r²SCAN, with Bader's analysis of the density", "program": "our DFT code", "known_error": "In our tests on over 100 crystals, our DFT code's and VASP's mean charges of an element differed by 0.01 e in the median, and by about 0.3 e at most, in perchlorates, where our DFT code's match a calculation with all the electrons."}, "notes": ["Sites are numbered by element in the order of the structure's list, and are given only where an element's atoms differ by 0.05 e or more.", "A Bader charge is not an oxidation state: in a salt it's usually smaller, and in an alloy it also counts how the atoms share the space.", "Our own script averages the atoms' charges, and gives any maximum of the density on a bond between two like atoms of a non-metal or metalloid to those atoms.", "Electrons between the atoms, as in an electride, count as an atom's unless the density has a maximum there.", "The values leave out spin–orbit coupling."], "structure": {"cell": {"a": 4.583, "c": 10.73}, "sites": [["La", "2g", 0, 0.5, 0.2448], ["Rh", "1a", 0, 0, 0], ["Pd", "1b", 0.5, 0.5, 0], ["Pd", "2g", 0, 0.5, 0.6319], ["Sn", "1c", 0.5, 0.5, 0.5], ["Sn", "1d", 0, 0, 0.5], ["Sn", "2g", 0, 0.5, 0.8764]], "relaxed_in": "r²SCAN", "starting_structure": "a calculated one from the Alexandria database"}, "values": {"mean_charges_e": {"La": 1.61, "Rh": -0.88, "Pd": -0.96, "Sn": 0.14}, "charges_of_unlike_sites_e": {"Pd1": -0.78, "Pd2": -1.06}, "mean_basin_volumes_Å3": {"La": 23.3, "Rh": 22.3, "Pd": 22.6, "Sn": 22.2}}, "ground_state": {"method": "r²SCAN", "program": "our DFT code", "energy_above_hull_meV_per_atom": 17, "magnetic_order": "none"}, "run_times": {"this_property": ["Our DFT code, r²SCAN single point with Bader charges (10 atoms, 384 k-points): 49 s on 4 vCPUs (AMD EPYC)."]}}